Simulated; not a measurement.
{"formula": "Rb3LaCe2Te6", "space_group": "C2/m", "property": "Bader charges", "method": {"name": "r²SCAN+rVV10, with Bader's analysis of the density", "program": "our DFT code", "known_error": "In our tests on over 100 crystals, our DFT code's and VASP's mean charges of an element differed by 0.01 e in the median, and by about 0.3 e at most, in perchlorates, where our DFT code's match a calculation with all the electrons."}, "notes": ["A Bader charge is not an oxidation state: in a salt it's usually smaller, and in an alloy it also counts how the atoms share the space.", "Our own script averages the atoms' charges, and gives any maximum of the density on a bond between two like atoms of a non-metal or metalloid to those atoms.", "The values leave out spin–orbit coupling.", "The remaining notes are on the crystal's structure and ground state.", "r²SCAN leaves the 4f electron of trivalent Ce at the Fermi level, which can make an insulator a metal. A partly filled 4f shell has several states in r²SCAN, and a calculation can end in one that is up to 0.1 eV per atom above the lowest.", "r²SCAN+rVV10 can choose the wrong magnetic order, or give one to a crystal that really has none."], "caution": "The crystal's structure or ground state is in some doubt; see the notes after the results.", "structure": {"cell": {"a": 8.115, "b": 14.056, "c": 8.835, "beta": 107.83}, "sites": [["Rb", "2a", 0, 0, 0], ["Rb", "4g", 0, 0.3339, 0], ["La", "2d", 0, 0.5, 0.5], ["Ce", "4h", 0, 0.1667, 0.5], ["Te", "4i", 0.2339, 0, 0.7086], ["Te", "8j", 0.2374, 0.3322, 0.7088]], "relaxed_in": "r²SCAN+rVV10", "starting_structure": "a calculated one from the Alexandria database"}, "values": {"mean_charges_e": {"Rb": 0.78, "La": 1.77, "Ce": 1.73, "Te": -1.26}, "mean_basin_volumes_Å3": {"Rb": 30.2, "La": 23.9, "Ce": 23.2, "Te": 53.1}}, "ground_state": {"method": "r²SCAN+rVV10", "program": "our DFT code", "energy_above_hull_meV_per_atom": 0, "magnetic_order": "antiferromagnetic"}, "notes_on_the_results": {"notes": ["The remaining notes are on the crystal's structure and ground state.", "Beside the open 4f shell of trivalent Ce, the gap in r²SCAN+rVV10 usually opens at the 4f levels, and one of this size was typically a third of HSE06's in our tests."]}, "run_times": {"this_property": ["Our DFT code, r²SCAN+rVV10 single point with Bader charges (12 atoms, 100 k-points, spin-polarised): 2.9 min on 16 vCPUs (Intel Xeon)."]}}